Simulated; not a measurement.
{"series": "Ions by the loss of O from RuO2Clₙ, in the gas", "what_changes": "the number of Cl ligands, n", "about": "These values are gathered from the members' own records, and the series may have further members that aren't given here. A pair of members is compared in the methods that have both. The methods disagree on it if two put it in opposite orders, each by more than any stated margin, and it's otherwise too close to tell if one is within that margin. Signs are counted likewise. A percentage is null where the mean size is within the margin. Agreement between methods doesn't show that they're right.", "quantities": [{"quantity": "the threshold at 0 K of dissociative attachment, with the electron on what is lost, in eV", "methods_and_checks": ["A threshold is the least energy that an electron has to bring for the parts at rest, with no barrier or resonance calculated, and a negative one means that the step gives out energy. Single points in PySCF, in a triple-zeta basis with diffuse functions (quadruple zeta for CCSD(T)), on ωB97X-D3(BJ) structures, with a shared spin–orbit shift and, unless the value is vertical, zero-point energy. A member may never have been made. Each ion has the lowest form that any start reached. Other isomers weren't searched for, and may lie lower. Thresholds of attachment aren't checked against measurements."], "members": [{"member": "e⁻ + RuO2 → RuO + O⁻", "note": "ωB97M-V is 0.38 eV from CCSD(T) for this value, so the main value is unsure. CCSD(T) is unsure, since its triples move it by 0.91 eV for this value.", "ωB97M-V": 3.76, "PBE0-D3(BJ)": 3.59, "r²SCAN-D4": 3.67, "B2GP-PLYP-D3(BJ)": 4.2, "CCSD(T)": 4.13}, {"member": "e⁻ + RuO2Cl2 → RuOCl2 + O⁻", "note": "The methods disagree on the spin of RuOCl2: the triplet is lower in r²SCAN-D4, by up to 0.03 eV. The relaxed RuOCl2 is taken as the singlet in every method. ωB97M-V is 0.62 eV from CCSD(T) for this value, so the main value is unsure. Its own record has more doubts.", "ωB97M-V": 1.91, "PBE0-D3(BJ)": 2.24, "r²SCAN-D4": 2.75, "B2GP-PLYP-D3(BJ)": 2.77, "CCSD(T)": 2.53}], "agreement": {"margin": 0.05, "all methods": {"on_each_member's_sign": {"agree": 2, "disagree": 0}, "on_each_pair's_order": {"agree": 1, "disagree": 0}}, "PBE0-D3(BJ) against ωB97M-V": {"on_each_member's_sign": {"agree": 2, "disagree": 0}, "on_each_pair's_order": {"agree": 1, "disagree": 0}, "mean_difference": 0.08, "mean_absolute_difference_as_percent_of_the_mean_size": 8.8, "mean_absolute_difference_in_changes_between_members_as_percent_of_their_mean_size": 27.0}, "r²SCAN-D4 against ωB97M-V": {"on_each_member's_sign": {"agree": 2, "disagree": 0}, "on_each_pair's_order": {"agree": 1, "disagree": 0}, "mean_difference": 0.375, "mean_absolute_difference_as_percent_of_the_mean_size": 16.4, "mean_absolute_difference_in_changes_between_members_as_percent_of_their_mean_size": 50.3}, "B2GP-PLYP-D3(BJ) against ωB97M-V": {"on_each_member's_sign": {"agree": 2, "disagree": 0}, "on_each_pair's_order": {"agree": 1, "disagree": 0}, "mean_difference": 0.65, "mean_absolute_difference_as_percent_of_the_mean_size": 22.9, "mean_absolute_difference_in_changes_between_members_as_percent_of_their_mean_size": 22.7}, "CCSD(T) against ωB97M-V": {"on_each_member's_sign": {"agree": 2, "disagree": 0}, "on_each_pair's_order": {"agree": 1, "disagree": 0}, "mean_difference": 0.495, "mean_absolute_difference_as_percent_of_the_mean_size": 17.5, "mean_absolute_difference_in_changes_between_members_as_percent_of_their_mean_size": 13.5}}}, {"quantity": "the threshold at 0 K of dissociative ionisation, in eV", "methods_and_checks": ["A threshold is the least energy that an electron has to bring for the parts at rest, with no barrier or resonance calculated, and a negative one means that the step gives out energy. Single points in PySCF, in a triple-zeta basis with diffuse functions (quadruple zeta for CCSD(T)), on ωB97X-D3(BJ) structures, with a shared spin–orbit shift and, unless the value is vertical, zero-point energy. A member may never have been made. Each ion has the lowest form that any start reached. Other isomers weren't searched for, and may lie lower. The check that follows covers only the members that are marked as within it. On 16 measured thresholds of dissociative ionisation (of halomethanes, three hydrides and three carbonyls), ωB97M-V is off by a mean of 0.25 eV (2.1%), which passes the limit of 3% that was set beforehand, as do its trends."], "members": [{"member": "e⁻ + RuO2 → RuO⁺ + O + 2 e⁻", "note": "The methods disagree on the spin of RuO⁺: the quartet is lower in PBE0-D3(BJ) and r²SCAN-D4, by up to 0.39 eV. The relaxed RuO⁺ is taken as the doublet in every method. ωB97M-V is 0.50 eV from CCSD(T) for this value, so the main value is unsure. Its own record has more doubts.", "ωB97M-V": 13.56, "PBE0-D3(BJ)": 13.77, "r²SCAN-D4": 14.3, "B2GP-PLYP-D3(BJ)": 14.01, "CCSD(T)": 14.05}, {"member": "e⁻ + RuO2Cl2 → RuOCl2⁺ + O + 2 e⁻", "note": "In the reference determinant of B2GP-PLYP-D3(BJ), RuOCl2⁺ is a mixture of spins (⟨S²⟩ is 0.97, against 0.75 for a pure doublet), which makes B2GP-PLYP-D3(BJ) less sure.", "ωB97M-V": 13.37, "PBE0-D3(BJ)": 13.36, "r²SCAN-D4": 13.7, "B2GP-PLYP-D3(BJ)": 14.12, "CCSD(T)": 13.69}], "agreement": {"margin": 0.05, "all methods": {"on_each_member's_sign": {"agree": 2, "disagree": 0}, "on_each_pair's_order": {"agree": 0, "disagree": 1}}, "PBE0-D3(BJ) against ωB97M-V": {"on_each_member's_sign": {"agree": 2, "disagree": 0}, "on_each_pair's_order": {"agree": 1, "disagree": 0}, "mean_difference": 0.1, "mean_absolute_difference_as_percent_of_the_mean_size": 0.8, "mean_absolute_difference_in_changes_between_members_as_percent_of_their_mean_size": 115.8}, "r²SCAN-D4 against ωB97M-V": {"on_each_member's_sign": {"agree": 2, "disagree": 0}, "on_each_pair's_order": {"agree": 1, "disagree": 0}, "mean_difference": 0.535, "mean_absolute_difference_as_percent_of_the_mean_size": 4.0, "mean_absolute_difference_in_changes_between_members_as_percent_of_their_mean_size": 215.8}, "B2GP-PLYP-D3(BJ) against ωB97M-V": {"on_each_member's_sign": {"agree": 2, "disagree": 0}, "on_each_pair's_order": {"agree": 0, "disagree": 1}, "mean_difference": 0.6, "mean_absolute_difference_as_percent_of_the_mean_size": 4.5, "mean_absolute_difference_in_changes_between_members_as_percent_of_their_mean_size": 157.9}, "CCSD(T) against ωB97M-V": {"on_each_member's_sign": {"agree": 2, "disagree": 0}, "on_each_pair's_order": {"agree": 1, "disagree": 0}, "mean_difference": 0.405, "mean_absolute_difference_as_percent_of_the_mean_size": 3.0, "mean_absolute_difference_in_changes_between_members_as_percent_of_their_mean_size": 89.5}}}, {"quantity": "the threshold at 0 K of dissociative attachment, with the electron on what remains, in eV", "methods_and_checks": ["A threshold is the least energy that an electron has to bring for the parts at rest, with no barrier or resonance calculated, and a negative one means that the step gives out energy. Single points in PySCF, in a triple-zeta basis with diffuse functions (quadruple zeta for CCSD(T)), on ωB97X-D3(BJ) structures, with a shared spin–orbit shift and, unless the value is vertical, zero-point energy. A member may never have been made. Each ion has the lowest form that any start reached. Other isomers weren't searched for, and may lie lower. Thresholds of attachment aren't checked against measurements."], "members": [{"member": "e⁻ + RuO2 → RuO⁻ + O", "note": "CCSD(T) is unsure, since its triples move it by 0.88 eV for this value. In the reference determinant of B2GP-PLYP-D3(BJ), RuO⁻ is a mixture of spins (⟨S²⟩ is 4.10, against 3.75 for a pure quartet), which makes B2GP-PLYP-D3(BJ) less sure.", "ωB97M-V": 3.91, "PBE0-D3(BJ)": 3.78, "r²SCAN-D4": 3.9, "B2GP-PLYP-D3(BJ)": 4.4, "CCSD(T)": 4.08}, {"member": "e⁻ + RuO2Cl2 → RuOCl2⁻ + O", "note": "ωB97M-V is 0.67 eV from CCSD(T) for this value, so the main value is unsure. CCSD(T) is unsure, since its triples move it by 1.07 eV for this value.", "ωB97M-V": 0.27, "PBE0-D3(BJ)": 0.65, "r²SCAN-D4": 1.45, "B2GP-PLYP-D3(BJ)": 1.38, "CCSD(T)": 0.94}], "agreement": {"margin": 0.05, "all methods": {"on_each_member's_sign": {"agree": 2, "disagree": 0}, "on_each_pair's_order": {"agree": 1, "disagree": 0}}, "PBE0-D3(BJ) against ωB97M-V": {"on_each_member's_sign": {"agree": 2, "disagree": 0}, "on_each_pair's_order": {"agree": 1, "disagree": 0}, "mean_difference": 0.125, "mean_absolute_difference_as_percent_of_the_mean_size": 12.2, "mean_absolute_difference_in_changes_between_members_as_percent_of_their_mean_size": 14.0}, "r²SCAN-D4 against ωB97M-V": {"on_each_member's_sign": {"agree": 2, "disagree": 0}, "on_each_pair's_order": {"agree": 1, "disagree": 0}, "mean_difference": 0.585, "mean_absolute_difference_as_percent_of_the_mean_size": 28.5, "mean_absolute_difference_in_changes_between_members_as_percent_of_their_mean_size": 32.7}, "B2GP-PLYP-D3(BJ) against ωB97M-V": {"on_each_member's_sign": {"agree": 2, "disagree": 0}, "on_each_pair's_order": {"agree": 1, "disagree": 0}, "mean_difference": 0.8, "mean_absolute_difference_as_percent_of_the_mean_size": 38.3, "mean_absolute_difference_in_changes_between_members_as_percent_of_their_mean_size": 17.0}, "CCSD(T) against ωB97M-V": {"on_each_member's_sign": {"agree": 2, "disagree": 0}, "on_each_pair's_order": {"agree": 1, "disagree": 0}, "mean_difference": 0.42, "mean_absolute_difference_as_percent_of_the_mean_size": 20.1, "mean_absolute_difference_in_changes_between_members_as_percent_of_their_mean_size": 13.7}}}]}